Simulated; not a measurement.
{"formula": "RbNa3Cu2As2", "space_group": "Pm", "property": "orbital make-up of the electronic states", "method": {"name": "r²SCAN, with Löwdin's projections of the states", "program": "our DFT code", "known_error": "In our tests on 61 crystals, our DFT code and VASP agreed within 0.05 eV on a centre and 1 point on a share nine times in ten, but another choice of orbitals often changes a share by 10 to 60% of itself, and typically moves a centre by 0.1 eV, or by 0.3 for an early metal's d and 0.7 for a metal's p."}, "notes": ["Our DFT code projects the states on free atoms' orbitals, made orthogonal by Löwdin's method, and our own script averages over energy, so counts and shares are approximate.", "A shell's centre is the mean energy of the middle 80% of its filled states, over all its element's atoms, and its marks are the means around their 10% and 90% points. Its count includes its share of the bonds, so a formally empty shell has one too.", "Energies are from the valence-band top, and states are counted down to −12 eV, or −17 for Rb 4p, As 4s and As 4p. A shell may have gaps between its marks, so its centre is a mean and needn't be a level. Weight in a distant band can pull a mark far out, and the centre too.", "The shares of the highest filled and the lowest empty state are means over any states that are degenerate with them. Those within 0.3 eV can differ, since a flatter band nearby can outweigh that state.", "These states are calculated without spin–orbit coupling, which would split Rb 4p."], "caution": "Some of these results are doubtful; see the notes after them.", "structure": {"cell": {"a": 5.582, "b": 5.361, "c": 6.52, "beta": 105.2}, "sites": [["Rb", "1a", 0, 0, 0], ["Na", "1a", 0.3668, 0, 0.6745], ["Na", "1b", 0.1108, 0.5, 0.3643], ["Na", "1b", 0.7567, 0.5, 0.6684], ["Cu", "2c", 0.5696, 0.2582, 0.191], ["As", "1a", 0.7931, 0, 0.4595], ["As", "1b", 0.3524, 0.5, 0.9063]], "relaxed_in": "r²SCAN", "starting_structure": "a calculated one from the Open Quantum Materials Database"}, "values": {"filled_shells": {"Rb 4p": {"electrons_per_atom": 6.0, "centre_eV": -11.8, "lower_mark_eV": -11.9, "upper_mark_eV": -11.4}, "Cu 3d": {"electrons_per_atom": 9.8, "centre_eV": -2.23, "lower_mark_eV": -3.1, "upper_mark_eV": -1.3}, "As 4s": {"electrons_per_atom": 1.7, "centre_eV": -10.06, "lower_mark_eV": -10.6, "upper_mark_eV": -7.3}, "As 4p": {"electrons_per_atom": 4.6, "centre_eV": -1.78, "lower_mark_eV": -3.7, "upper_mark_eV": -0.4}}, "shares_within_0.3_eV_of_the_valence_band_top_percent": {"As 4p": 59, "Cu 3d": 30, "the rest": 11}, "shares_within_0.3_eV_of_the_conduction_band_bottom_percent": {"As 4p": 9, "As 4s": 7, "Cu 3d": 6, "the rest": 78}, "shares_of_the_highest_filled_state_percent": {"Cu 3d": 47, "As 4p": 39, "the rest": 14}, "shares_of_the_lowest_empty_state_percent": {"As 4s": 9, "Cu 3d": 7, "As 4p": 4, "the rest": 81}}, "ground_state": {"method": "r²SCAN", "program": "our DFT code", "energy_above_hull_meV_per_atom": 47, "magnetic_order": "none"}, "notes_on_the_results": {"notes": ["The highest energy at which Rb 4p holds most of the states is −11.72 eV, and the next band begins 1.05 eV above that.", "The rest of the states lies in shells that aren't named, such as most elements' outer s, or in no orbital, as between the atoms. At the conduction-band bottom it is so large that the named shells are a poor description. Most metals' empty p shells aren't projected on, so their neighbours' counts and shares take in part of that weight.", "The remaining notes are on the crystal's structure and ground state.", "At its size, the gap in r²SCAN is typically 20 to 40% too narrow, by our tests, and can be under half the real one."]}, "run_times": {"this_property": ["Our DFT code, r²SCAN single point with density of states (8 atoms, 180 k-points, 1,089-point k-mesh for the density of states): 52 s on 16 vCPUs (Intel Xeon)."]}}